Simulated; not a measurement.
{"fragment": "CH2CO", "formula": "C2H2O", "face": "Ir(100)", "about": "Part of a network of reactions for the thermal atomic layer deposition of Ir on itself. The slab was cut from the crystal at rev-vdW-DF2's lattice (a = 3.859 Å), and is 7.7 Å thick, with its lowest 60% of atoms held. In rev-vdW-DF2 its surface energy is 22% above that of the lowest face that was tried, (111). In rev-vdW-DF2's tests of this slab with Cl, CO and an adatom, a finer k-mesh than the energies' moved an energy of adsorption by up to 0.009 eV (0.5%), a wider cell (where the site was the same) by 0.02 eV (0.9%), and more held layers by 0.06 eV (3.3%), where the percentages are of those energies' mean size. This face is as it was cut. A real clean Ir(100) takes on a denser, nearly hexagonal top layer, which many adsorbates undo, and which wasn't calculated.", "method": "Plane-wave PAW DFT. rev-vdW-DF2 made the structures and vibrations, from starts that learned potentials proposed, and r²SCAN+rVV10, optB88-vdW and RPBE are single points on those structures. optB88-vdW is close kin to rev-vdW-DF2, so their agreement shows little, and RPBE has no dispersion, so it binds large fragments too weakly. A star marks what is adsorbed. Each fragment is alone in its cell on a clean face, where a film that grows is crowded and rough. Energies are electronic, with no zero-point energy unless they say so. The slab is Ir80, with its lowest 48 atoms held, in a cell of 1.19 nm² by 25 Å, with a dipole correction. Its k-mesh is 2×2 shifted for structures and 3×3 shifted for energies, which are extrapolated from a Gaussian smearing of 0.2 eV. Each energy had a search for lower electronic states. rev-vdW-DF2's also tested for a magnet, and the other methods have spin only where it found one. Free molecules and solids were relaxed in rev-vdW-DF2 too, in cells and meshes of their own, and each method has one cutoff for them and the slab. Atoms count as bonded within 1.22 times the sum of their covalent radii plus 0.1 Å, and hollows of different stacking aren't told apart. Wavenumbers are with the slab held still, so by the reduced mass the stretch of a bond to one of its atoms is too low, by up to about half where that atom is much the lighter.", "search": "The learned potential PET-MAD relaxed 112 starts, which were made by docking it at random sites. It then tried 64 changes to the lowest. Another learned potential relaxed 144 more starts. DFT relaxed 2 of the proposed structures.", "known_errors": ["Against 9 binding energies of H, O and small molecules on Ru, Rh and Ir, derived from measurements, the mean absolute error was 0.33 eV (29% of the mean size) in rev-vdW-DF2, 0.49 (43%) in r²SCAN+rVV10, 0.33 (29%) in optB88-vdW and 0.29 (25%) in RPBE. In rev-vdW-DF2, all of them were too strong. RPBE's error is mostly that of NH₃ and two alkanes, which it binds too weakly or not at all. In rev-vdW-DF2, 7 differences between them of over 0.2 eV (0.61 on average) were 25% off, and 100% had the right sign. So rev-vdW-DF2 missed our pass mark (0.2 eV and 25%, with differences under 50% off and 85% right in sign). Trends between faces are barely tested. No measured case had a halogen, a precursor or a large ligand, or was on Mo or a compound.", "A random 75 early fragments were searched again, about three times as hard and from another seed. In rev-vdW-DF2 that found a state over 0.1 eV lower (3% of a mean formation energy) in 6 of them, by at most 0.8 eV. The larger ones among them had had about 50 to 65 starts on PET-MAD, where later ones have 112."], "adsorption_energy_eV": {"reaction": "CH2CO(g) → CH2CO*", "rev-vdW-DF2": -2.39, "r²SCAN+rVV10": -2.75, "optB88-vdW": -2.3, "RPBE": -1.35, "range": "1.40 eV, 64% of their mean size (0.45 eV without RPBE)", "signs": "agree"}, "formation_energy_eV": {"reaction": "2 CH4(g) + H2O(g) → CH2CO* + 4 H2(g)", "rev-vdW-DF2": 1.47, "r²SCAN+rVV10": 1.54, "optB88-vdW": 1.48, "RPBE": 2.6, "range": "1.13 eV, 64% of their mean size (0.07 eV without RPBE)", "signs": "agree"}, "desorption": {"about": "Whole, by detailed balance with an ideal gas, assuming that every collision sticks with no barrier, on 15 sites a nm². It may react sooner. The adsorbate's atoms vibrate harmonically on a rigid slab, with imaginary modes and those under 50 cm⁻¹ raised to that, which understates the entropy of what is loosely bound.", "°C": [200, 300, 400], "rev-vdW-DF2_zero_point_change_on_adsorbing_eV": 0.1, "free_energy_of_adsorption_at_10_Pa_eV": {"rev-vdW-DF2": [-0.97, -0.68, -0.4], "r²SCAN+rVV10": [-1.33, -1.04, -0.76], "optB88-vdW": [-0.88, -0.59, -0.31], "RPBE": [0.07, 0.36, 0.64]}, "log10_rate_constant_per_s": {"rev-vdW-DF2": [-6.2, -1.9, 1.0], "r²SCAN+rVV10": [-10.0, -5.1, -1.6], "optB88-vdW": [-5.3, -1.1, 1.7], "RPBE": [4.9, 7.2, 8.8], "range": [14.9, 12.3, 10.4], "range_without_RPBE": [4.7, 4.0, 3.3]}}, "in_rev-vdW-DF2": {"bonded": "C to 1 Ir; C to 2 Ir; O to 2 Ir", "bonds_to_the_slab_Å": {"C1–Ir(s)": [2.18], "C4–Ir(s)": [2.03, 2.21], "O5–Ir(s)": [2.13, 2.19]}, "own_bonds_Å": {"C1–H2": 1.09, "C1–H3": 1.09, "C1–C4": 1.43, "C4–O5": 1.38}, "bader_charge_e": -0.58, "bader_charges_e": {"C1": -0.09, "H2": 0.07, "H3": 0.07, "C4": 0.31, "O5": -0.95}, "work_function_eV": {"clean": 5.81, "with_it": 5.5}, "d_band_centre_of_the_bonded_atoms_when_clean_eV": -2.02, "largest_move_of_a_slab_atom_Å": 0.14, "wavenumbers_cm-1": "203 256 275 372 399 505 592 742 858 921 1056 1216 1405 3021 3120", "poses_and_their_eV_above_it_on_the_structures_mesh": [["C to 1 Ir; C to 2 Ir; O to 2 Ir", 0.0], ["C to 1 Ir (×2)", 0.36]], "structure_Å": "C1 0.00 0.00 2.21; H2 -0.26 -1.00 2.55; H3 0.70 0.56 2.84; C4 -0.96 0.74 1.46; O5 -0.92 2.12 1.55; Ir(s) 0.57 -0.07 0.11; Ir(s) -2.25 -0.01 0.09; Ir(s) -2.31 2.74 0.05; Ir(s) 0.56 2.73 0.05"}, "run_times": ["a search for a fragment's poses with the learned potential PET-MAD (85 atoms): 597 s on 16 vCPUs (Intel Xeon).", "relaxations with a learned potential, and not DFT (85 atoms): 18 s on one shared H100.", "rev-vdW-DF2 relaxation of a slab, 3 runs (80 to 85 atoms): 58 to 191 s each on 16 vCPUs (AMD EPYC, Intel Xeon).", "rev-vdW-DF2 single point on a slab, with a search for lower electronic states, 3 runs (80 to 85 atoms): 29 to 641 s each on 16 vCPUs (AMD EPYC).", "r²SCAN+rVV10 single point on a slab, with a search for lower electronic states, 2 runs (80 to 85 atoms): 193 to 262 s each on 16 vCPUs (AMD EPYC).", "optB88-vdW single point on a slab, with a search for lower electronic states, 2 runs (80 to 85 atoms): 49 to 129 s each on 16 vCPUs (AMD EPYC, Intel Xeon).", "RPBE single point on a slab, with a search for lower electronic states, 2 runs (80 to 85 atoms): 49 to 56 s each on 16 vCPUs (AMD EPYC).", "rev-vdW-DF2 force constants of an adsorbate by finite differences in the DFT code (85 atoms): 892 s on 16 vCPUs (AMD EPYC)."]}